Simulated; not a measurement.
{"formula": "Ba2PdZnAl6", "space_group": "R-3m", "property": "optical response and colour of a metal", "method": {"name": "r²SCAN", "program": "dft", "known_error": "In our tests on 21 metals, its reflectance near 633 nm missed the measured one by 4 percentage points in the median, but by 19 to 28 in copper, TiN and AuAl₂, and in an earlier test by 38 in VN."}, "notes": ["The spectrum is that of independent particles, without local fields or spin–orbit coupling. The free electrons' damping isn't calculated, but taken as 0.1 eV. The transitions between bands are smeared by 0.1 eV, and their lifetimes, which would smooth peaks and dips, are left out.", "A reflectance is a flat surface's at normal incidence, and the colour is that of its mirror reflection in daylight. They and ε are means over polarisations. The film is free-standing and has that mean ε, and the sunlight is AM1.5G. The sphere is far smaller than the wavelength, and a value for a range is a mean over photon energy. The dip is the lowest clear local minimum from 390 to 750 nm, and its place is only rough.", "The lowest plasmon is taken as the first energy at which ε₁ rises through zero with an ε₂ under 2, or under 5 if that zero is sharp. The strongest peak of energy loss can lie far higher. Over 8 eV ε₁ often grazes zero, so the plasmon can be many eV wide, and another zero could have counted. Its energy hasn't been tested against measurement."], "values": {"unscreened_plasma_energy_of_free_electrons_eV": 3.66, "least_unscreened_plasma_energy_over_polarisations_eV": 3.35, "polarisation_of_plasmon_and_onset": "across c", "lowest_plasmon_eV": 11.34, "interband_onset_eV": null, "reflectance_percent": {"450 nm": 58, "550 nm": 59, "633 nm": 54, "650 nm": 53}, "permittivity_at_633_nm": {"ε1": 5.8, "ε2": 24}, "dip_in_reflectance": {"wavelength_nm": 700, "reflectance_percent": 52}, "interband_ε2": {"0.5 eV": 39, "0.75 eV": 33, "1 eV": 22, "1.25 eV": 28, "1.5 eV": 26, "2 eV": 25, "3 eV": 17, "5 eV": 3.8}, "colour_CIELAB": {"L*": 81, "a*": -3, "b*": 0, "C*": 3}, "sunlight_absorbed_by_an_opaque_piece_percent": 42, "daylight_through_a_10_nm_film_percent": 17, "width_of_hyperbolic_range_eV": 0.0, "absorption_of_a_small_sphere_in_water_um2_per_um3": {"400 to 700 nm": 12, "700 to 1350 nm": 5.2}, "mean_interband_ε2_from_800_to_2500_nm": 29}, "structure": {"cell": {"a": 6.639, "c": 18.46}, "sites": [["Ba", "6c", 0, 0, 0.2019], ["Pd", "3a", 0, 0, 0], ["Zn", "3b", 0, 0, 0.5], ["Al", "18h", 0.131, 0.869, 0.6213]], "relaxed_in": "r²SCAN", "starting_structure": "a calculated one from the Alexandria database"}, "ground_state": {"method": "r²SCAN", "program": "dft", "energy_above_hull_meV_per_atom": 52, "magnetic_order": "none"}, "notes_on_the_results": {"notes": ["The free electrons' plasma energy is 3.66 eV (3.8 across c and 3.4 along c). The plasmon is given for light polarised across c, where the crystal conducts best. That polarisation's ε₁ first rises through zero at 0.90 eV, but with an ε₂ of 25 that is too damped to count as a plasmon. The lowest zero that is sharp, or has little loss, is the plasmon at 11.34 eV.", "Up to 8 eV, the mean ε₂ of the transitions between bands has local peaks of 28 at 1.3 eV and 27 at 2.2 eV. For light polarised across c, the ε₂ of the transitions between bands is already over 1 at 0.3 eV, the lowest energy that is looked at, so no onset is given. A clear window, in which it stays under 1 just above the plasmon, is looked for only where the plasmon lies under 5 eV.", "At 633 nm, depending on the polarisation, it reflects 55% across c and 50% along c, a contrast of 5 points.", "The absorption of a small sphere of it in water has no strong, clear peak between 0.5 and 5 eV, but rises to 137 μm² per μm³ by 5 eV. The sphere's plasmon needs ε₁ near −3.5 and a small ε₂.", "From 1.30 eV to 1.61 eV, ε₁ is negative for one polarisation and positive for another, and that is the widest of several such stretches. But to count as hyperbolic it has to be larger in size than ε₂ in both, and no such range is 0.05 eV wide. Within that stretch it comes nearest at 1.48 eV, where ε is 5.6 + 30i across c and −2.9 + 23i along c."]}, "run_times": {"this_property": ["r²SCAN single point with independent-particle optics (10 atoms, 320 k-points, 117 bands, k·p interpolation between the k-points): 82 s on 4 vCPUs (AMD EPYC)."]}}